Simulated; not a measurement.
{"formula": "MoMnCo6", "space_group": "Pmm2", "property": "Bader charges", "method": {"name": "r²SCAN, with Bader's analysis of the density", "program": "our DFT code", "known_error": "In our tests on over 100 crystals, our DFT code's and VASP's mean charges of an element differed by 0.01 e in the median, and by about 0.3 e at most, in perchlorates, where our DFT code's match a calculation with all the electrons."}, "notes": ["Sites are numbered by element in the order of the structure's list, and are given only where an element's atoms differ by 0.05 e or more.", "A Bader charge is not an oxidation state: in a salt it's usually smaller, and in an alloy it also counts how the atoms share the space.", "Our own script averages the atoms' charges, and gives any maximum of the density on a bond between two like atoms of a non-metal or metalloid to those atoms.", "Electrons between the atoms, as in an electride, count as an atom's unless the density has a maximum there.", "The remaining notes are on the crystal's structure and ground state.", "r²SCAN puts the magnetic metals Cr, Fe and Co too low in energy beside many of their compounds, so one that has been made can seem unstable, most of all where that element is among its competing phases.", "r²SCAN can give a metal moments that are too large, or that the real one lacks, and can choose the wrong order."], "caution": "The crystal's structure or ground state is in some doubt; see the notes after the results.", "values": {"mean_charges_e": {"Mo": 0.56, "Mn": 0.56, "Co": -0.19}, "charges_of_unlike_sites_e": {"Co1": -0.26, "Co2": -0.22, "Co3": -0.16, "Co4": -0.16}, "mean_basin_volumes_Å3": {"Mo": 13.5, "Mn": 10.5, "Co": 11.4}}, "structure": {"cell": {"a": 4.106, "b": 5.024, "c": 4.477}, "sites": [["Mo", "1a", 0, 0, 0], ["Mn", "1d", 0.5, 0.5, 0.2787], ["Co", "1b", 0, 0.5, 0.9731], ["Co", "1c", 0.5, 0, 0.3362], ["Co", "2g", 0, 0.2557, 0.4965], ["Co", "2h", 0.5, 0.2485, 0.7938]], "relaxed_in": "r²SCAN", "starting_structure": "a calculated one from the Alexandria database"}, "ground_state": {"method": "r²SCAN", "program": "our DFT code", "energy_above_hull_meV_per_atom": 185, "magnetic_order": "antiferromagnetic"}, "notes_on_the_results": {"notes": ["The remaining notes are on the crystal's structure and ground state.", "Against the structure on which the magnetic orders were first compared, the lowest one's relaxation strains the crystal by up to 2.5% and shifts atoms by up to 0.10 Å."]}, "run_times": {"this_property": ["Our DFT code, r²SCAN single point with Bader charges (16 atoms, 480 k-points, spin-polarised): 89 s on 16 vCPUs (AMD EPYC)."]}}